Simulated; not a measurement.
{"formula": "NiCuSn2", "space_group": "P-3m1", "property": "Bader charges", "method": {"name": "r²SCAN, with Bader's analysis of the density", "program": "our DFT code", "known_error": "In our tests on over 100 crystals, our DFT code's and VASP's mean charges of an element differed by 0.01 e in the median, and by about 0.3 e at most, in perchlorates, where our DFT code's match a calculation with all the electrons."}, "notes": ["A Bader charge is not an oxidation state: in a salt it's usually smaller, and in an alloy it also counts how the atoms share the space.", "Our own script averages the atoms' charges, and gives any maximum of the density on a bond between two like atoms of a non-metal or metalloid to those atoms.", "Electrons between the atoms, as in an electride, count as an atom's unless the density has a maximum there.", "The values leave out spin–orbit coupling.", "The remaining notes are on the crystal's structure and ground state.", "r²SCAN puts grey tin, the reference for Sn, about 0.1 eV per atom too far below white tin, the metal (against the real difference in Mehl et al., arXiv:2010.07168). So a metal's formation energy can be about 0.1 eV too high for each Sn atom, as our fit to measured intermetallics also finds, with a wide scatter. That changes its energy above the hull only where elemental Sn is a competing phase."], "structure": {"cell": {"a": 4.021, "c": 5.06}, "sites": [["Ni", "1a", 0, 0, 0], ["Cu", "1b", 0, 0, 0.5], ["Sn", "2d", "1/3", "2/3", 0.2332]], "relaxed_in": "r²SCAN", "starting_structure": "a guess, made by putting other elements into another crystal's structure, and relaxing or resizing it with learned potentials"}, "values": {"mean_charges_e": {"Ni": -0.46, "Cu": -0.25, "Sn": 0.36}, "mean_basin_volumes_Å3": {"Ni": 14.2, "Cu": 14.5, "Sn": 21.1}}, "ground_state": {"method": "r²SCAN", "program": "our DFT code", "energy_above_hull_meV_per_atom": 11, "magnetic_order": "none"}, "run_times": {"this_property": ["Our DFT code, r²SCAN single point with Bader charges (4 atoms, 3,757 k-points): 33 s on 4 vCPUs (AMD EPYC)."]}}